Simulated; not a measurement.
{"formula": "FrSr2Nb3O10", "space_group": "P4/mmm", "property": "refractive index and optical absorption", "method": {"name": "r²SCAN by independent particles, moved to HSE06's gap, without excitons, local fields, phonons or spin–orbit coupling", "program": "dft", "known_error": "In our tests on 54 crystals with direct gaps over 1.2 eV, it missed the refractive index measured below the gap by 3% on average, while Abbe numbers were about a quarter too high, and absorption near the edge was often only half the measured."}, "notes": ["The onsets share the error of HSE06's gap. In our tests on 25 oxides of early transition metals to which it gave 2 to 4 eV, HSE06 missed the measured gap, mostly an edge of absorption, by 0.4 eV on average, and was usually too wide.", "The remaining notes are on the crystal's structure and ground state.", "Nearly all the compounds of Fr from which the hull is built are copies of like elements' compounds, so a missing competing phase is likelier than usual.", "The gap in r²SCAN is typically 20 to 30% too narrow, by our tests."], "structure": {"cell": {"a": 3.949, "c": 15.52}, "sites": [["Fr", "1a", 0, 0, 0], ["Sr", "2g", 0, 0, 0.3572], ["Nb", "1d", 0.5, 0.5, 0.5], ["Nb", "2h", 0.5, 0.5, 0.2203], ["O", "2e", 0, 0.5, 0.5], ["O", "2h", 0.5, 0.5, 0.1068], ["O", "2h", 0.5, 0.5, 0.3745], ["O", "4i", 0, 0.5, 0.2464]], "relaxed_in": "r²SCAN", "starting_structure": "a guess, made by putting other elements into another crystal's structure, with its cell estimated from like compounds, by learned potentials and a fit to DFT's volumes"}, "values": {"refractive_index_at_long_wavelengths": 2.05, "electronic_permittivity": 4.2, "refractive_index_at_589_nm": 2.1, "refractive_index_at_589_nm_by_polarisation": {"across c": 2.09, "along c": 2.13}, "birefringence_at_long_wavelengths": 0.044, "birefringence_at_589_nm": 0.038, "abbe_number": 26, "onset_of_direct_absorption_at_1_per_μm_eV": 4.01, "onset_above_band_gap_eV": 1.14, "onset_of_direct_absorption_at_10_per_μm_eV": 5.0, "direct_absorption_at_589_nm_per_μm": 0, "efficiency_of_an_ideal_solar_cell_0.5_μm_thick_by_direct_absorption_percent": 0.0}, "ground_state": {"method": "r²SCAN", "program": "dft", "energy_above_hull_meV_per_atom": 0, "magnetic_order": "none"}, "notes_on_the_results": {"notes": ["Every transition is moved up by 0.98 eV, which makes the least direct gap 3.34 eV, as in HSE06. The band gap in HSE06 is 2.87 eV, and without phonons nothing is absorbed between the two.", "The transition across r²SCAN's least direct gap, at Γ, is forbidden or nearly so: its Kane energy 2|p|²/m is under 0.01 eV. The first transition at that point whose mean Kane energy is 1 eV or more lies 0.89 eV higher.", "Direct absorption that is under 1 per μm, but can still matter in a thick piece, begins at the least direct gap of 3.34 eV.", "Some polarisation reaches 1 per μm at 3.99 eV, and at 5.19 eV all of them do, a spread of 1.19 eV. By axis, it is first reached at 3.99 eV across c and 5.19 eV along c. In between, the strongest absorption falls back to 1.7 per μm, at 4.08 eV.", "Up to 10 eV, the mean ε₂, smoothed by 0.1 eV, has a peak of 6.2 at 6.5 eV.", "Sunlight (AM1.5G) offers 2.6 mA/cm² above the band gap of 2.87 eV, of which a film 500 nm thick on a mirror, with no reflection at its front, absorbs 0.0 by direct transitions. With only the radiative loss of a perfect absorber with that gap, a film's efficiency would be 0.0%. With so indirect a gap a real film also absorbs with a phonon's help, as silicon does, and could be far more efficient."]}, "run_times": {"this_property": ["HSE06 single point with band energies (16 atoms, 36 k-points, bands at 4 k-points): 18 s on 16 vCPUs (AMD EPYC).", "r²SCAN single point with independent-particle optics, 2 runs (16 atoms, 64 k-points): 19 s (1 k-point for the optics, 49 empty bands) and 3.2 min (76 empty bands, k·p interpolation between the k-points) on 4 vCPUs (AMD EPYC).", "Together these used 19 vCPU-minutes."]}}